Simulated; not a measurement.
{"formula": "MnRuRhGe", "space_group": "F-43m", "property": "band gap", "method": {"name": "HSE06, without phonons or spin–orbit coupling", "program": "dft", "known_error": "In our tests HSE06 closed several narrow gaps, of up to 0.3 eV, and an optical one of 0.75 eV. A zero can also be false where the real crystal has a lower symmetry."}, "notes": ["The remaining notes are on the crystal's structure and ground state.", "r²SCAN can give a metal moments that are too large, or that the real one lacks, and can choose the wrong order."], "caution": "The crystal's structure or ground state is in some doubt; see the notes after the results.", "structure": {"cell": {"a": 6.007}, "sites": [["Mn", "4a", 0, 0, 0], ["Ru", "4c", 0.25, 0.25, 0.25], ["Rh", "4d", 0.75, 0.75, 0.75], ["Ge", "4b", 0.5, 0.5, 0.5]], "relaxed_in": "r²SCAN", "starting_structure": "a calculated one from the Alexandria database"}, "values": {"band_gap_eV": 0.0}, "ground_state": {"method": "r²SCAN", "program": "dft", "energy_above_hull_meV_per_atom": 13, "band_gap_eV": 0.0, "magnetic_order": "antiferromagnetic"}, "notes_on_the_results": {"notes": ["The remaining notes are on the crystal's structure and ground state.", "In its magnetic order, a distortion strains the crystal by up to 0.3% and shifts atoms by up to 0.04 Å, which is averaged out in the structure that is given."]}, "run_times": {"this_property": ["HSE06 single point with band energies (16 atoms, 100 k-points, bands at 6 k-points, spin-polarised): 4.4 min on 16 vCPUs (Intel Xeon).", "HSE06 single point (16 atoms, 100 k-points, spin-polarised): 81 s on 16 vCPUs (Intel Xeon).", "Together these used 92 vCPU-minutes."]}}